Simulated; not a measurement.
{"formula": "TlPdI2Br6", "space_group": "P1", "property": "band gap", "method": {"name": "HSE06, without phonons or spin–orbit coupling", "program": "dft", "known_error": "In our one test on a magnet of a 4d or 5d metal HSE06's gap was about 2 eV wider than the measured one, and in 44 magnetic insulators of 3d metals it missed by 0.7 eV on average."}, "notes": ["Whether the gap is direct is judged in the zone of the magnetic cell, which is twice as large as the crystal's primitive cell and folds its bands.", "Spin–orbit coupling, which is left out, may narrow or close this gap.", "In our tests on 202 insulators with thallium, it took 0.15 eV off the gap in the median, and up to 1.0.", "The remaining notes are on the crystal's structure and ground state.", "r²SCAN+rVV10 can choose the wrong magnetic order, or give one to a crystal that really has none."], "caution": "The crystal's structure or ground state is in some doubt; see the notes after the results.", "values": {"band_gap_eV": 0.93, "gap_type": "indirect", "least_direct_gap_eV": 1.17, "band_gap_with_spin_orbit_eV": null, "sizes_of_the_largest_moments_within_atomic_spheres_μB": {"Pd": 0.46, "Br": 0.12}}, "structure": {"cell": {"a": 7.328, "b": 7.034, "c": 8.597, "alpha": 67.17, "beta": 63.16, "gamma": 71.27}, "sites": [["Tl", "1a", 0, 0, 0], ["Pd", "1a", 0.4794, 0.6222, 0.338], ["I", "1a", 0.2915, 0.4897, 0.9843], ["I", "1a", 0.6987, 0.0183, 0.714], ["Br", "1a", 0.2191, 0.9317, 0.2641], ["Br", "1a", 0.2215, 0.5462, 0.6869], ["Br", "1a", 0.2979, 0.3874, 0.3255], ["Br", "1a", 0.6536, 0.8403, 0.3731], ["Br", "1a", 0.7263, 0.6734, 0.9914], ["Br", "1a", 0.7659, 0.3192, 0.3864]], "relaxed_in": "r²SCAN+rVV10", "starting_structure": "a calculated one from the Alexandria database"}, "ground_state": {"method": "r²SCAN+rVV10", "program": "dft", "energy_above_hull_meV_per_atom": 97, "band_gap_eV": 0.25, "band_gap_with_spin_orbit_eV": 0.22, "magnetic_order": "antiferromagnetic"}, "notes_on_the_results": {"notes": ["HSE06 with spin–orbit coupling isn't set up here for magnets. The change that the coupling makes in r²SCAN+rVV10 would leave a gap of 0.90 eV, but what it does to this partly filled shell there needn't hold in HSE06.", "The remaining notes are on the crystal's structure and ground state.", "The crystal's relaxation moved far from the starting structure."]}, "run_times": {"this_property": ["HSE06 single point with band energies, 4 runs (20 atoms, 12 k-points, spin-polarised): from 2.2 min (bands at 9 k-points) to 3.2 min (bands at 14 k-points) on 32 vCPUs (Intel Xeon), summing to 11 min.", "PBEsol+U single point (20 atoms, 4 k-points, spin-polarised): 14 s on 4 vCPUs (Intel Xeon).", "HSE06 single point (20 atoms, 12 k-points, spin-polarised): 45 s on 32 vCPUs (Intel Xeon).", "Together these used 6.3 vCPU-hours."]}}